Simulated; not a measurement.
{"material": "amorphous SiO₂/largely crystalline HfO₂ with an oxide layer of 75% Li and 25% Pr", "family": "dipole layers between amorphous silica and largely crystalline hafnia", "design": {"dopant": "Pr", "codopant": "Li", "share": 75}, "added_cations_1e14_per_cm2": {"Li": 5.44, "Pr": 1.81}, "method": "Learned potentials made this structure. NEP89 quenched the two films, and PET-MAD relaxed them, and then, with every mass set to 25 u, melted the middle of the stack at 5000 K, held it at 3200 K for 4.5 ps, cooled it to 1400 K in 9 ps and then to 100 K, and relaxed it. r²SCAN in our DFT code at 500 eV (PAW, Γ point, dipole correction) then relaxed it for up to 12 steps, towards 0.12 eV/Å. Atoms tagged 0 stayed where the potentials put them, and those tagged 2 moved as one body. The undoped stacks' and crystalline oxides' values were calculated beforehand in our DFT code, with the same PAW files. A threshold shift is the vacuum step of a blank, which is the same stack with a layer of HfO₂, less this stack's. The learned potential is poor for open 4f shells, so it melted La in place of Pr, and only the DFT relaxation tells the two apart. There Pr is trivalent, with its 4f electrons held in the core, so their levels are left out of the gap.", "check_against_measurements": "This method missed its check: for six elements, differences between mean shifts were 0.32 V off, where 0.25 was allowed and predicting no change gives 0.44. That supports a large change's direction, and not its size. The other quantities are unchecked. No measured shift was compared for Li. No measured shift was compared for Pr.", "limits": "There is no silicon channel, gate metal or fixed charge, and the layer was put at the interface by hand. The potentials have no explicit long-range electrostatics. PET-MAD's energies favour large dipoles more than r²SCAN's do, so it probably exaggerates differences between layers. The slab's free faces can set its gap. The melt's height is fixed by an assumed volume for each oxide, which the added thickness mostly repeats.", "note": "This is one small glass. Its step scatters from glass to glass by 0.6 to 1.2 V, depending on the layer, so only the mean of many is a prediction. A state's shares are as our DFT code divides it among the atoms, and another division would give other shares.", "caution": "Some of these results are doubtful; see the notes after them.", "zero_of_the_shifts": "The blank only adds HfO₂ to HfO₂, which should shift nothing, yet its vacuum step lies 0.26 ± 0.05 V from that of the stack with no layer, for an unknown cause. So the zero of these shifts is unsure by about that much, and those from the blank were mostly more negative than the measured ones.", "threshold_shift_of_all_cells_V": {"mean": -0.906, "standard_error": 0.068, "cells": 128, "mean_from_the_stack_with_no_layer": -0.641}, "r2SCAN": {"vacuum_step_hafnia_less_silica_eV": -0.627, "slab_gap_eV": 4.262, "highest_filled_state_shares": {"O": 0.95, "Si": 0.0, "Hf": 0.05, "Li": 0.0, "Pr": 0.0}, "lowest_empty_state_shares": {"O": 0.45, "Si": 0.0, "Hf": 0.52, "Li": 0.02, "Pr": 0.01}, "threshold_shift_V": -0.341, "largest_force_left_eV_per_angstrom": 0.095, "dopants": {"Li": {"effective_coordination_number": 3.27, "oxygen_bond_angstrom": 1.962, "share_of_its_oxygens_on_Si": 0.5, "share_of_its_oxygens_on_Hf": 0.65}, "Pr": {"effective_coordination_number": 4.87, "oxygen_bond_angstrom": 2.418, "share_of_its_oxygens_on_Si": 0.6, "share_of_its_oxygens_on_Hf": 0.6}}, "Si_O_Si_bridges": 40, "oxygens_on_one_Si": 16, "O_O_bonds": 0}, "structure_from_the_learned_potentials": {"cell_angstrom": [10.5, 10.5, 28.0], "elements": "O O O Si O O Si O O Si Si Si O O Si Si O Si O Si O Si Si Si O O Si O Si O O O Si Si O O Si O O Si O O Si O O O O O O O O O O Si O Si Si O O Si O O O O O O O O Si O O O O Hf Hf O O O O O O O O Hf Hf O O Hf O O O Hf O O O O Hf Hf O O O O Hf O Hf O O O Hf O Hf Hf O O O O O Hf Hf Hf O O O Hf Hf O O Hf O Hf O O O Hf O Hf O O O O Hf O Hf O Li O Pr Pr Li Li O O Li Li O O Li O", "tags": "01101111001111000100001000001101110101111011110100001100111001111000101021211221222121121211111111222211122221221211122112212211122222112112221111111111111111", "positions_angstrom": [[9.99, 1.163, 5.393], [8.381, 2.497, 12.434], [4.306, 1.086, 13.294], [6.334, 0.602, 7.183], [9.933, 8.399, 9.39], [5.836, 6.988, 12.227], [7.265, 6.65, 11.589], [7.542, 7.301, 14.395], [8.33, 4.993, 7.885], [7.31, 4.896, 9.149], [1.188, 2.766, 8.797], [4.863, 8.993, 9.827], [8.629, 10.309, 10.606], [0.843, 3.159, 10.315], [10.016, 8.405, 7.773], [2.273, 7.023, 7.003], [2.165, 5.665, 6.105], [9.345, 8.872, 10.823], [5.89, 4.426, 8.469], [10.462, 2.546, 6.182], [2.137, 4.033, 8.174], [7.879, 7.685, 5.959], [0.697, 1.365, 15.409], [8.198, 4.75, 6.268], [9.816, 9.944, 7.272], [5.176, 10.099, 6.631], [4.969, 8.501, 6.853], [7.59, 0.715, 6.164], [7.163, 2.797, 11.459], [8.362, 7.834, 11.522], [8.616, 7.689, 7.397], [3.231, 3.516, 12.948], [7.731, 5.717, 14.175], [1.547, 9.08, 11.594], [2.608, 6.528, 8.528], [7.117, 6.233, 10.013], [9.007, 10.452, 5.948], [1.236, 1.156, 13.903], [2.942, 5.748, 11.152], [7.125, 0.079, 10.145], [3.687, 2.135, 10.925], [3.49, 7.952, 6.408], [2.794, 4.464, 14.234], [2.498, 8.776, 12.852], [2.026, 0.107, 11.148], [5.767, 3.217, 12.242], [8.546, 9.016, 5.196], [7.878, 5.468, 12.543], [6.987, 0.029, 8.548], [0.841, 7.789, 7.052], [8.214, 6.169, 5.426], [1.482, 3.083, 5.821], [4.004, 7.933, 10.681], [4.347, 2.454, 12.414], [6.249, 7.796, 6.115], [5.566, 3.624, 7.07], [2.771, 6.898, 10.105], [1.164, 4.282, 14.255], [2.204, 1.475, 8.846], [2.477, 4.132, 6.589], [10.492, 2.224, 7.765], [6.599, 1.451, 10.725], [6.186, 9.348, 10.659], [4.089, 10.376, 9.55], [9.824, 2.296, 15.16], [5.664, 2.043, 7.383], [4.088, 3.887, 6.442], [4.992, 8.235, 8.442], [3.001, 0.908, 10.104], [6.736, 4.058, 6.022], [1.599, 7.968, 10.439], [9.41, 3.754, 5.838], [3.746, 0.422, 20.79], [6.294, 7.902, 15.842], [2.334, 5.679, 21.275], [9.045, 5.061, 14.846], [2.522, 9.253, 19.177], [8.955, 2.18, 22.755], [8.956, 9.176, 22.756], [3.599, 3.872, 15.532], [1.219, 0.43, 20.99], [6.47, 3.931, 20.99], [0.897, 9.18, 22.802], [5.691, 3.821, 16.158], [10.25, 0.429, 22.382], [9.724, 5.694, 17.741], [2.474, 5.844, 19.108], [2.335, 9.179, 21.276], [3.437, 0.246, 16.534], [8.956, 5.681, 22.757], [8.011, 8.03, 16.827], [8.506, 3.956, 18.619], [7.83, 2.098, 19.209], [5.883, 1.972, 15.475], [7.538, 3.678, 16.925], [2.553, 7.726, 17.11], [1.094, 6.699, 17.953], [6.778, 0.188, 18.233], [8.998, 7.424, 20.798], [3.705, 9.177, 22.748], [8.998, 0.424, 20.799], [0.896, 2.18, 22.803], [8.593, 7.418, 18.571], [5.054, 9.374, 18.634], [4.835, 0.302, 15.169], [6.471, 0.432, 20.99], [3.745, 3.926, 20.792], [1.217, 3.929, 20.987], [4.998, 7.429, 22.377], [6.221, 9.906, 16.301], [7.586, 9.18, 21.283], [2.333, 2.18, 21.275], [7.739, 9.209, 19.227], [6.144, 2.179, 22.804], [1.551, 2.451, 16.304], [5.284, 6.962, 17.259], [8.446, 0.527, 17.187], [4.998, 0.428, 22.376], [10.25, 3.928, 22.381], [10.348, 4.14, 16.013], [1.505, 5.102, 16.732], [1.22, 7.428, 20.989], [6.471, 7.431, 20.992], [2.664, 3.653, 17.523], [4.998, 3.929, 22.376], [6.145, 5.679, 22.804], [7.594, 5.702, 19.207], [4.081, 7.432, 12.971], [10.159, 3.119, 17.894], [7.585, 2.18, 21.282], [3.703, 2.177, 22.746], [3.705, 5.68, 22.747], [0.898, 5.678, 22.802], [10.25, 7.428, 22.381], [5.287, 1.504, 18.525], [3.959, 7.674, 18.573], [3.747, 7.425, 20.791], [2.426, 2.112, 18.974], [4.57, 4.045, 17.823], [8.995, 3.928, 20.799], [7.585, 5.68, 21.284], [6.145, 9.181, 22.803], [3.638, 0.411, 18.618], [10.382, 8.266, 18.317], [8.029, 1.937, 15.925], [4.834, 8.708, 14.417], [0.052, 2.799, 12.602], [10.17, 0.8, 18.599], [2.008, 9.404, 16.458], [2.656, 4.016, 10.728], [3.316, 5.98, 14.007], [6.333, 5.142, 14.824], [5.108, 3.325, 19.42], [9.209, 9.49, 16.303], [10.484, 9.21, 11.93], [0.469, 0.025, 16.288], [2.587, 0.266, 13.106], [7.69, 3.753, 10.24]]}, "structure_after_r2SCAN": {"cell_angstrom": [10.5, 10.5, 28.0], "elements": "O O O Si O O Si O O Si Si Si O O Si Si O Si O Si O Si Si Si O O Si O Si O O O Si Si O O Si O O Si O O Si O O O O O O O O O O Si O Si Si O O Si O O O O O O O O Si O O O O Hf Hf O O O O O O O O Hf Hf O O Hf O O O Hf O O O O Hf Hf O O O O Hf O Hf O O O Hf O Hf Hf O O O O O Hf Hf Hf O O O Hf Hf O O Hf O Hf O O O Hf O Hf O O O O Hf O Hf O Li O Pr Pr Li Li O O Li Li O O Li O", "tags": "01101111001111000100001000001101110101111011110100001100111001111000101021211221222121121211111111222211122221221211122112212211122222112112221111111111111111", "positions_angstrom": [[9.99, 1.163, 5.393], [8.518, 2.507, 12.417], [4.494, 1.173, 13.207], [6.334, 0.602, 7.183], [10.015, 8.296, 9.379], [5.971, 6.968, 12.3], [7.356, 6.643, 11.577], [8.056, 7.448, 14.234], [8.33, 4.993, 7.885], [7.31, 4.896, 9.149], [1.218, 2.754, 8.79], [4.898, 8.934, 9.858], [8.71, 10.257, 10.516], [0.904, 3.129, 10.317], [10.016, 8.405, 7.773], [2.273, 7.023, 7.003], [2.165, 5.665, 6.105], [9.438, 8.84, 10.786], [5.89, 4.426, 8.469], [10.462, 2.546, 6.182], [2.137, 4.033, 8.174], [7.879, 7.685, 5.959], [0.959, 1.401, 15.279], [8.198, 4.75, 6.268], [9.816, 9.944, 7.272], [5.176, 10.099, 6.631], [4.969, 8.501, 6.853], [7.59, 0.715, 6.164], [7.312, 2.795, 11.436], [8.436, 7.829, 11.472], [8.616, 7.689, 7.397], [3.407, 3.627, 12.761], [8.118, 5.845, 14.088], [1.666, 9.278, 11.497], [2.608, 6.528, 8.528], [7.109, 6.224, 10.017], [9.007, 10.452, 5.948], [1.384, 1.227, 13.737], [2.502, 5.915, 11.168], [7.185, 0.047, 10.14], [3.87, 2.196, 10.8], [3.49, 7.952, 6.408], [3.068, 4.512, 14.12], [2.664, 8.906, 12.705], [2.028, 0.355, 11.175], [5.925, 3.295, 12.176], [8.546, 9.016, 5.196], [8.049, 5.467, 12.478], [6.987, 0.029, 8.548], [0.841, 7.789, 7.052], [8.214, 6.169, 5.426], [1.482, 3.083, 5.821], [4.16, 7.739, 10.679], [4.511, 2.514, 12.295], [6.249, 7.796, 6.115], [5.566, 3.624, 7.07], [2.715, 7.012, 10.078], [1.45, 4.343, 14.204], [2.281, 1.493, 8.785], [2.477, 4.132, 6.589], [10.492, 2.224, 7.765], [6.72, 1.423, 10.766], [6.232, 9.325, 10.663], [4.077, 10.302, 9.662], [10.107, 2.369, 15.112], [5.664, 2.043, 7.383], [4.088, 3.887, 6.442], [4.992, 8.235, 8.442], [3.071, 0.979, 10.077], [6.736, 4.058, 6.022], [1.889, 8.417, 10.155], [9.41, 3.754, 5.838], [4.221, 0.461, 20.672], [6.632, 7.853, 15.64], [2.809, 5.717, 21.157], [9.409, 5.072, 14.651], [2.95, 9.284, 19.04], [9.43, 2.219, 22.636], [9.431, 9.215, 22.638], [3.978, 3.873, 15.327], [1.694, 0.468, 20.871], [6.945, 3.969, 20.872], [1.372, 9.218, 22.683], [6.091, 3.889, 16.018], [10.725, 0.467, 22.264], [10.109, 5.721, 17.532], [2.921, 5.98, 19.002], [2.81, 9.217, 21.157], [3.824, 0.312, 16.441], [9.43, 5.719, 22.639], [8.267, 8.019, 16.744], [8.909, 3.962, 18.506], [8.311, 2.112, 19.084], [6.248, 2.033, 15.335], [7.937, 3.725, 16.79], [2.934, 7.752, 16.952], [1.521, 6.721, 17.806], [7.16, 0.117, 18.036], [9.473, 7.462, 20.679], [4.18, 9.215, 22.63], [9.473, 0.463, 20.68], [1.371, 2.218, 22.684], [9.003, 7.446, 18.43], [5.481, 9.37, 18.502], [5.183, 0.354, 15.05], [6.946, 0.47, 20.871], [4.22, 3.965, 20.674], [1.692, 3.967, 20.869], [5.473, 7.467, 22.258], [6.562, 9.887, 16.106], [8.061, 9.218, 21.164], [2.808, 2.218, 21.156], [8.229, 9.263, 19.105], [6.619, 2.218, 22.685], [1.906, 2.444, 16.118], [5.618, 6.973, 17.104], [8.794, 0.513, 16.986], [5.472, 0.466, 22.257], [10.725, 3.967, 22.263], [10.678, 4.209, 15.944], [1.915, 5.074, 16.666], [1.695, 7.467, 20.87], [6.946, 7.469, 20.873], [3.064, 3.577, 17.306], [5.473, 3.967, 22.258], [6.62, 5.717, 22.686], [8.046, 5.731, 19.092], [4.216, 7.546, 12.941], [10.578, 3.142, 17.808], [8.06, 2.219, 21.163], [4.178, 2.216, 22.627], [4.18, 5.719, 22.628], [1.373, 5.716, 22.683], [10.725, 7.467, 22.263], [5.75, 1.497, 18.381], [4.347, 7.676, 18.437], [4.222, 7.463, 20.672], [2.872, 2.127, 18.832], [4.969, 4.01, 17.651], [9.47, 3.966, 20.68], [8.06, 5.718, 21.165], [6.62, 9.22, 22.685], [4.081, 0.431, 18.522], [10.778, 8.29, 18.099], [8.339, 1.94, 15.77], [5.077, 8.773, 14.304], [0.195, 2.947, 12.606], [10.485, 0.822, 18.462], [2.346, 9.474, 16.44], [2.664, 4.149, 10.77], [3.536, 6.048, 13.949], [6.718, 5.468, 14.904], [5.517, 3.32, 19.271], [9.583, 9.453, 16.159], [10.611, 9.156, 11.858], [0.805, 0.055, 16.155], [2.791, 0.355, 13.067], [7.769, 3.736, 10.183]]}, "notes_on_the_results": {"known_limit": "Where our DFT code holds a lanthanide's 4f shell in the core, it uses pslibrary's PAW files with an added f projector. That projector was set by agreement with VASP, so a repeat in VASP isn't wholly independent. "}, "run_times": ["melt and quench of 2 cells with the learned potential PET-MAD, 64 runs (158 atoms): 2,025 to 6,160 s each on 4 vCPUs (AMD EPYC, Intel Xeon).", "r²SCAN relaxation in our DFT code, 128 runs (158 atoms): 114 to 981 s each on 16 vCPUs (AMD EPYC, Intel Xeon).", "HSE06 single point in our DFT code, 4 runs (158 atoms): 711 to 928 s each on 16 vCPUs (Intel Xeon)."]}